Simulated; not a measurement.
{"formula": "Zr5TaSi4", "space_group": "P4/m", "property": "relaxed structure and formation energy", "method": {"name": "r²SCAN", "program": "dft", "known_error": "On alloys and other crystals with few anions or none in our tests, it missed measured formation enthalpies by 0.05 eV per atom and volumes by 1.5% on average. Its competing phases and elements may have used one too. Put on one zero, their energies agreed within 0.13 meV per atom in nine of ten, but about one magnetic run in fifty ended in another state."}, "notes": ["A learned potential took the relaxation's first steps, and DFT finished it. No distortion of lower symmetry was looked for, except any that an order of spins or orbitals brings, so the crystal may be unstable against one.", "The values with spin–orbit coupling rest on a further run, with no atom moved. All the others leave it out.", "The hull is built from a list of measured and predicted phases of these elements, in the same method. Most of those were relaxed by a learned potential and then loosely by DFT, which in a few left the potential's cell as it was.", "In our tests the cohesive energies of 22 transition metals missed by 0.4 eV per atom on average, and a compound carries its elements' errors in proportion.", "The states at the Fermi level are averaged over about 0.1 eV.", "A label such as Zr1 counts that element's sites, in the structure's order.", "The formation energy is relative to ω-Zr (lower in r²SCAN than its usual form), bcc Ta and diamond Si.", "Our list of phases has no other structure of this formula, so none was compared."], "structure": {"cell": {"a": 6.978, "c": 3.732}, "sites": [["Zr", "1a", 0, 0, 0], ["Zr", "4k", 0.1794, 0.3296, 0.5], ["Ta", "1c", 0.5, 0.5, 0], ["Si", "4j", 0.1258, 0.6215, 0]], "relaxed_in": "r²SCAN", "before_relaxation": {"source": "a calculated one, made by putting other elements into a structure from the Materials Project or the Crystallography Open Database and relaxing it with the learned potential PET-OMat", "space_group": "P4/m", "cell": {"a": 6.974, "c": 3.748}, "sites": [["Zr", "1a", 0, 0, 0], ["Zr", "4k", 0.1799, 0.3287, 0.5], ["Ta", "1c", 0.5, 0.5, 0], ["Si", "4j", 0.1255, 0.622, 0]]}}, "values": {"formation_energy_eV_per_atom": -0.898, "energy_above_hull_meV_per_atom": 7, "cohesive_energy_eV_per_atom": 6.41, "band_gap_eV": 0.0, "states_at_fermi_level_per_eV_per_atom": 0.58, "unenhanced_sommerfeld_coefficient_mJ_per_K2_per_mol_of_atoms": 1.36, "density_g_per_cm3": 6.85, "volume_Å3_per_atom": 18.17, "magnetic_order": "none", "formation_energy_with_spin_orbit_eV_per_atom": -0.898, "band_gap_with_spin_orbit_eV": 0.0, "states_at_fermi_level_with_spin_orbit_per_eV_per_atom": 0.58, "dimensions_of_bonding": 3, "is_polar": false, "nearest_neighbours_Å": {"Si–Si": 2.44, "Zr–Si": 2.73, "Ta–Si": 2.75}, "neighbours": {"Zr1": "4 Si at 2.78 Å and 10 Zr (8 at 3.22 and 2 at 3.73 Å)", "Zr2": "6 Si (2 at 2.73, 2 at 2.79 and 2 at 2.85 Å), 2 Ta at 3.15 Å and 9 Zr at 3.22 to 3.73 Å", "Ta": "4 Si at 2.75 Å and 8 Zr at 3.15 Å [distorted cuboctahedron]", "Si": "1 Si at 2.44 Å, 7 Zr at 2.73 to 2.85 Å and 1 Ta at 2.75 Å"}, "shortest_distances_of_other_pairs_Å": {"Ta–Ta": 3.73}, "lowest_mixture_of_other_formulas": [{"formula": "Zr3Si2", "space_group": "P4/mbm", "share_of_atoms": 0.5, "formation_energy_eV_per_atom": -0.928, "structure_is_from": "the Materials Project"}, {"formula": "Zr2TaSi2", "space_group": "P4/mbm", "share_of_atoms": 0.5, "formation_energy_eV_per_atom": -0.883, "structure_is_from": "OQMD"}], "energy_above_that_mixture_meV_per_atom": 7}, "notes_on_the_results": {"notes": ["No lower state came from starting with parallel spins."]}, "run_times": {"relaxation_and_ground_state": ["The learned potential PET-MAD, first guess at the structure, which DFT may not use (10 atoms): 9 s on 4 vCPUs (Intel Xeon).", "r²SCAN single point, 5 runs (10 atoms): from 10 s (180 k-points, light settings) to 19 s (450 k-points) on 4 vCPUs (AMD EPYC), summing to 73 s.", "r²SCAN relaxation (10 atoms, 216 k-points, 5 steps): 10 s on 16 vCPUs (AMD EPYC).", "r²SCAN single point with band energies (10 atoms, 224 k-points, bands at 176 k-points): 9 s on 16 vCPUs (AMD EPYC).", "r²SCAN single point with density of states (10 atoms, 108 k-points, 864-point k-mesh for the density of states): 10 s on 16 vCPUs (AMD EPYC).", "r²SCAN+SOC single point with density of states (10 atoms, 108 k-points, 864-point k-mesh for the density of states): 21 s on 16 vCPUs (AMD EPYC).", "Together these used 19 vCPU-minutes."]}}